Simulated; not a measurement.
{"formula": "Y5CoRh4", "space_group": "P4/mmm", "property": "Bader charges", "method": {"name": "r²SCAN, with Bader's analysis of the density", "program": "our DFT code", "known_error": "In our tests on over 100 crystals, our DFT code's and VASP's mean charges of an element differed by 0.01 e in the median, and by about 0.3 e at most, in perchlorates, where our DFT code's match a calculation with all the electrons."}, "notes": ["Sites are numbered by element in the order of the structure's list, and are given only where an element's atoms differ by 0.05 e or more.", "A Bader charge is not an oxidation state: in a salt it's usually smaller, and in an alloy it also counts how the atoms share the space.", "Our own script averages the atoms' charges, and gives any maximum of the density on a bond between two like atoms of a non-metal or metalloid to those atoms.", "Electrons between the atoms, as in an electride, count as an atom's unless the density has a maximum there.", "The remaining notes are on the crystal's structure and ground state.", "r²SCAN puts the magnetic metals Cr, Fe and Co too low in energy beside many of their compounds, so one that has been made can seem unstable, most of all where that element is among its competing phases.", "r²SCAN can give a metal moments that are too large, or that the real one lacks, and can choose the wrong order."], "values": {"mean_charges_e": {"Y": 1.58, "Co": -1.35, "Rh": -1.63}, "charges_of_unlike_sites_e": {"Y1": 1.61, "Y2": 1.61, "Y3": 1.53}, "mean_basin_volumes_Å3": {"Y": 14.8, "Co": 22.9, "Rh": 25.5}}, "structure": {"cell": {"a": 3.409, "c": 17.108}, "sites": [["Y", "1a", 0, 0, 0], ["Y", "2g", 0, 0, 0.2008], ["Y", "2g", 0, 0, 0.401], ["Co", "1d", 0.5, 0.5, 0.5], ["Rh", "2h", 0.5, 0.5, 0.1004], ["Rh", "2h", 0.5, 0.5, 0.3]], "relaxed_in": "r²SCAN", "starting_structure": "a calculated one from the Alexandria database"}, "ground_state": {"method": "r²SCAN", "program": "our DFT code", "energy_above_hull_meV_per_atom": 17, "magnetic_order": "ferromagnetic"}, "run_times": {"this_property": ["Our DFT code, r²SCAN single point with Bader charges (10 atoms, 800 k-points, spin-polarised): 44 s on 16 vCPUs (AMD EPYC)."]}}